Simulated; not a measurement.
{"formula": "CdAm6Si2S14", "space_group": "P3", "property": "relaxed structure and formation energy", "method": {"name": "r²SCAN", "program": "dft", "known_error": "On compounds of Pa to Cm in our tests, with or without rVV10, it missed over 50 measured formation enthalpies by 0.07 to 0.08 eV per atom and 147 volumes by 2.2% on average."}, "notes": ["DFT took every step of the relaxation. No distortion of lower symmetry was looked for, except any that an order of spins or orbitals brings, so the crystal may be unstable against one.", "The values with spin–orbit coupling rest on a further run, with no atom moved and the spins started along c. All the others leave it out. With Pa to Cm we haven't tested the coupling's effect on the formation energy against measurement, and it can differ much between functionals and between programs.", "The hull is built from a list of measured and predicted phases of these elements, in the same method. Most of those were relaxed by a learned potential and then loosely by DFT, which in a few left the potential's cell as it was.", "In our tests the cohesive energies of Th to Cm missed by up to 1 eV per atom.", "The density takes Am's mass number as 243.", "A label such as Am1 counts that element's sites, in the structure's order.", "Our list of phases has no other structure of this formula, so none was compared.", "Nearly all the compounds of Am from which the hull is built are copies of like elements' compounds, so a missing competing phase is likelier than usual.", "A partly filled 5f shell has several states in r²SCAN, and a calculation can end in one that is up to 0.1 eV per atom above the lowest, with another gap and another ranking of the magnetic orders. In our tests against measurement, r²SCAN bound trivalent americium too weakly, by about 0.8 eV for each Am atom, and tetravalent by 0.4. So it can make americium divalent where it really isn't.", "The moments on americium are the spins alone, without the orbital moment. In trivalent americium, the usual kind, the orbital moment cancels the spin, so americium may really have no moment.", "Americium has no stable isotope, so this crystal is radioactive.", "r²SCAN can give a metal moments that are too large, or that the real one lacks, and can choose the wrong order."], "caution": "Some of these results are doubtful; see the notes after them.", "structure": {"cell": {"a": 10.139, "c": 5.697}, "sites": [["Cd", "1a", 0, 0, -0.0053], ["Am", "3d", 0.1219, 0.3559, 0.2453], ["Am", "3d", 0.357, 0.2348, 0.7361], ["Si", "1b", "1/3", "2/3", 0.6603], ["Si", "1c", "2/3", "1/3", 0.1517], ["S", "1b", "1/3", "2/3", 0.0261], ["S", "1c", "2/3", "1/3", 0.5187], ["S", "3d", 0.0876, 0.2562, 0.7576], ["S", "3d", 0.113, 0.5891, 0.5121], ["S", "3d", 0.2551, 0.1688, 0.2497], ["S", "3d", 0.5238, 0.1124, 0.0071]], "relaxed_in": "r²SCAN", "before_relaxation": {"source": "a guess, made by putting other elements into another crystal's structure, with its cell estimated from like compounds, by learned potentials and a fit to DFT's volumes", "space_group": "P3", "cell": {"a": 10.168, "c": 5.666}, "sites": [["Cd", "1a", 0, 0, 0], ["Am", "3d", 0.1229, 0.3577, 0.2419], ["Am", "3d", 0.3578, 0.235, 0.7403], ["Si", "1b", "1/3", "2/3", 0.6561], ["Si", "1c", "2/3", "1/3", 0.1532], ["S", "1b", "1/3", "2/3", 0.0266], ["S", "1c", "2/3", "1/3", 0.5241], ["S", "3d", 0.0884, 0.2574, 0.7578], ["S", "3d", 0.1122, 0.5904, 0.5069], ["S", "3d", 0.2569, 0.1706, 0.2496], ["S", "3d", 0.5217, 0.1122, 0.005]]}}, "values": {"formation_energy_eV_per_atom": -1.57, "energy_above_hull_meV_per_atom": 10, "cohesive_energy_eV_per_atom": 4.42, "band_gap_eV": 0.0, "states_at_fermi_level_per_eV_per_atom": 0.46, "unenhanced_sommerfeld_coefficient_mJ_per_K2_per_mol_of_atoms": 1.08, "density_g_per_cm3": 6.8, "volume_Å3_per_atom": 22.05, "magnetic_order": "ferromagnetic", "kind_of_order_is_decided_in_this_method": true, "net_moment_μB_per_formula_unit": 36.0, "formation_energy_with_spin_orbit_eV_per_atom": -1.602, "band_gap_with_spin_orbit_eV": 0.0, "states_at_fermi_level_with_spin_orbit_per_eV_per_atom": 0.75, "dimensions_of_bonding": 3, "is_polar": true, "nearest_neighbours_Å": {"Si–S": 2.08, "Cd–S": 2.66, "Am–S": 2.83}, "neighbours": {"Cd": "6 S (3 at 2.66 and 3 at 2.70 Å) [CdS₆ octahedron, angles 85 to 96°]", "Am1 and Am2": "8 S at 2.83 to 3.06 Å", "Si1 and Si2": "4 S at 2.08 to 2.14 Å [SiS₄ tetrahedron, angles 105 to 113°]", "S1, S2, S4 and S6": "1 Si at 2.08 to 2.14 Å and 3 Am at 2.85 to 3.05 Å", "S3 and S5": "1 Cd at 2.66 to 2.70 Å and 4 Am at 2.83 to 3.06 Å"}, "shortest_distances_of_other_pairs_Å": {"Cd–Am": 3.48, "Am–Si": 3.65}, "lowest_mixture_of_other_formulas": [{"formula": "Am3S4", "space_group": "I-43d", "share_of_atoms": 0.43, "formation_energy_eV_per_atom": -2.149, "structure_is_by_analogy": true}, {"formula": "Am10S19", "space_group": "P4_2/n", "share_of_atoms": 0.223, "formation_energy_eV_per_atom": -1.735, "structure_is_by_analogy": true}, {"formula": "SiS2", "space_group": "Ibam", "share_of_atoms": 0.196, "formation_energy_eV_per_atom": -0.759, "structure_is_from": "the Materials Project"}, {"formula": "Cd2SiS4", "space_group": "I-42m", "share_of_atoms": 0.152, "formation_energy_eV_per_atom": -0.801, "structure_is_from": "Alexandria"}], "energy_above_that_mixture_meV_per_atom": 10}, "notes_on_the_results": {"notes": ["The states at the Fermi level are averaged over about 0.1 eV. Its bands overlap so little that this average may be what gives it most of them, so they and the Sommerfeld coefficient are only rough.", "Through its 6 S, Cd shares faces with 6 Am, and corners with 6 Am. Through its 8 S, each Am shares faces with 1 Cd and 2 Am, edges with 4 Am and 1 Si, and corners with 1 Cd, 6 Am and 2 Si. Through its 4 S, each Si shares edges with 3 Am, and corners with 6 Am.", "The formation energy is relative to hcp Cd, distorted double hcp Am (antiferromagnetic in r²SCAN, unlike the real metal), diamond Si and orthorhombic S₈.", "The relaxed crystal is itself among the listed phases, one built by analogy with a form of Sm₆CdSi₂S₁₄.", "Any gap is under 0.05 eV, as the valence and conduction bands touch or nearly do. They are at most 0.03 eV apart. r²SCAN puts the filled 5f levels of americium too high and the empty ones too low, which can close a gap, and then makes its magnetic order unreliable.", "Spin–orbit coupling's change in the states at the Fermi level is so large that it may come from a sharp peak in the density of states, and is then unreliable."]}, "run_times": {"relaxation_and_ground_state": ["r²SCAN single point (23 atoms, 24 k-points, spin-polarised): 6.5 min on 4 vCPUs (Intel Xeon).", "r²SCAN single point, 13 runs (spin-polarised): from 2.0 min (23 atoms, 72 k-points, light settings) to 3.2 h (46 atoms, 126 k-points) on 16 vCPUs, summing to 4.6 h.", "r²SCAN relaxation (23 atoms, 112 k-points, spin-polarised, 7 steps): 20 min on 16 vCPUs (Intel Xeon).", "r²SCAN single point with band energies, 3 runs (23 atoms, 252 k-points, spin-polarised): from 4.1 min (bands at 7 k-points) to 13 min (bands at 95 k-points) on 16 vCPUs, summing to 27 min.", "r²SCAN single point with density of states (23 atoms, 36 k-points, 288-point k-mesh for the density of states, spin-polarised): 3.0 min on 16 vCPUs (Intel Xeon).", "r²SCAN+SOC single point with density of states (23 atoms, 36 k-points, 288-point k-mesh for the density of states): 41 min on 16 vCPUs (Intel Xeon).", "Together these used 99 vCPU-hours."]}}